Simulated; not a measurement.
{"formula": "MnZn3", "space_group": "Pm-3m", "property": "phonon spectrum", "method": {"name": "harmonic phonons by finite displacements in r²SCAN", "program": "The DFT code for the forces and phonopy 4.13 for the interpolation, with our own scripts for the force constants and sums", "known_error": "In our tests on crystals that r²SCAN makes magnetic metals, the highest optical frequency at Γ, without any longitudinal shift, was typically 4% from the measured one and at worst 19% (12 crystals), but it gave a stable ferromagnet (hcp Co) a large imaginary mode in two programs."}, "notes": ["The force constants are from frozen waves at 7 distinct wavevectors, on a superlattice that is at least 10 Å across.", "Its magnetic state has less symmetry than its space group, as has any distortion that comes with it, which can split modes, and where it makes two kinds of one named point, the softer is listed.", "The electrons are smeared by 0.15 eV, which weakens any anomaly that comes from the Fermi surface.", "The sums over the modes are given whether or not the crystal survives to each temperature, and leave out anharmonicity, thermal expansion, the electrons' part and the spins' part.", "The k-points can move a metal's low modes far: in our tests a denser mesh raised one by half in one metal, and made a large imaginary one real in another.", "An instability that the Fermi surface causes between the calculated wavevectors could be missed, as could a weak one to a uniform strain.", "The Debye temperature is that of a Debye spectrum with the same mean frequency, and can lie far from the usual one, which rests on the sound waves.", "The dispersion's lines are in the reciprocal axes of the conventional cell, and run from Γ up to the wave that doubles the primitive cell. A point with * is interpolated, which is least sure for the lowest branches, and can make a real mode imaginary. The moments make some equivalent directions unlike. Each line is only one of those, and its indices don't say which.", "The remaining notes are on the crystal's structure and ground state.", "r²SCAN can give a metal moments that are too large, or that the real one lacks, and can choose the wrong order."], "caution": "The crystal's structure or ground state is in some doubt; see the notes after the results.", "structure": {"cell": {"a": 3.809}, "sites": [["Mn", "1a", 0, 0, 0], ["Zn", "3c", 0, 0.5, 0.5]], "relaxed_in": "r²SCAN", "starting_structure": "a measured one from the Crystallography Open Database"}, "values": {"has_imaginary_modes": false, "highest_frequency_cm-1": 245, "optical_frequencies_at_gamma_cm-1": [148, 149, 149, 163, 163, 163, 229, 237, 237], "frequencies_at_zone_boundary_cm-1": {"M": [100, 116, 116, 120, 132, 148, 148, 185, 185, 188, 219, 219], "R": [106, 110, 113, 113, 123, 125, 128, 128, 220, 241, 241, 245], "X": [107, 107, 120, 120, 142, 152, 158, 178, 178, 188, 215, 215]}, "dispersion_cm-1": {"(ζ, 0, 0)": {"ζ = 0": [0, 0, 0, 148, 149, 149, 163, 163, 163, 229, 237, 237], "ζ = 1/8*": [33, 33, 49, 148, 148, 148, 161, 163, 163, 226, 235, 235], "ζ = 1/4*": [64, 64, 94, 143, 143, 150, 155, 167, 167, 216, 228, 228], "ζ = 3/8*": [90, 90, 131, 131, 131, 151, 151, 174, 174, 201, 220, 220], "ζ = 1/2": [107, 107, 120, 120, 142, 152, 158, 178, 178, 188, 215, 215]}, "(ζ, ζ, 0)": {"ζ = 0": [0, 0, 0, 148, 149, 149, 163, 163, 163, 229, 237, 237], "ζ = 1/8*": [36, 47, 73, 146, 149, 149, 155, 162, 166, 223, 233, 233], "ζ = 1/4*": [68, 87, 131, 134, 143, 146, 149, 158, 179, 208, 218, 226], "ζ = 3/8*": [93, 115, 118, 127, 132, 148, 152, 174, 187, 198, 210, 220], "ζ = 1/2": [102, 116, 119, 120, 133, 146, 150, 185, 186, 188, 217, 220]}, "(ζ, ζ, ζ)": {"ζ = 0": [0, 0, 0, 148, 149, 149, 163, 163, 163, 229, 237, 237], "ζ = 1/8*": [48, 48, 91, 144, 148, 151, 153, 156, 169, 219, 229, 233], "ζ = 1/4": [85, 87, 132, 133, 135, 147, 147, 156, 187, 196, 228, 230], "ζ = 3/8*": [105, 109, 117, 120, 128, 130, 133, 136, 209, 226, 236, 238], "ζ = 1/2": [106, 110, 113, 113, 123, 125, 128, 128, 220, 241, 241, 245]}}, "density_of_states": {"bin_width_cm-1": 20, "percent_of_modes": [0, 0, 1, 2, 6, 13, 22, 17, 8, 8, 11, 12, 0]}, "mean_frequency_cm-1": 155, "mean_frequency_by_element_cm-1": {"Mn": 183, "Zn": 146}, "debye_temperature_of_the_mean_frequency_K": 297, "widest_gap_cm-1": 0, "zero_point_energy_meV_per_atom": 28.8, "vibrational_free_energy_meV_per_atom": {"50 K": 28, "100 K": 25, "200 K": 6, "298 K": -24, "600 K": -160, "1000 K": -400}, "vibrational_entropy_J_per_K_mol_atoms": {"50 K": 2.7, "100 K": 10.9, "200 K": 24.8, "298 K": 34.0, "600 K": 51.0, "1000 K": 63.6}, "isochoric_heat_capacity_J_per_K_mol_atoms": {"50 K": 7.0, "100 K": 16.7, "200 K": 22.4, "298 K": 23.7, "600 K": 24.6, "1000 K": 24.8}, "isochoric_specific_heat_at_298_K_J_per_g_K": 0.378, "mean_on_site_force_constant_N_per_m": {"Mn": 116, "Zn": 88}, "rms_displacement_along_one_axis_at_298_K_Å": {"Mn": 0.079, "Zn": 0.086}, "rms_displacement_along_one_axis_at_0_K_Å": {"Mn": 0.043, "Zn": 0.044}}, "ground_state": {"method": "r²SCAN", "program": "dft", "energy_above_hull_meV_per_atom": 0, "magnetic_order": "antiferromagnetic"}, "notes_on_the_results": {"notes": ["The zone's boundary is listed only where a wave doubles the cell. The softest mode there has 100% of its kinetic energy on Zn. Zn moves furthest.", "The spectrum has no gap wider than 6 cm⁻¹.", "The forces are those of its calculated antiferromagnetic order at 0 K.", "The remaining notes are on the crystal's structure and ground state.", "In its magnetic order, a distortion strains the crystal by up to 0.4%, which is averaged out in the structure that is given."]}, "run_times": {"this_property": ["r²SCAN single point, 21 runs (spin-polarised): from 10 s (8 atoms, 1,536 k-points) to 5.1 min (32 atoms, 384 k-points) on 16 vCPUs, summing to 36 min.", "phonopy, phonon spectrum and thermal properties from given force constants (4 atoms): 1 s on 4 vCPUs (AMD EPYC).", "phonopy, phonon density of states from given force constants (4 atoms): 2 s on 4 vCPUs (AMD EPYC).", "phonopy, phonon dispersion from given force constants (4 atoms): 1 s on 4 vCPUs (AMD EPYC).", "Together these used 9.7 vCPU-hours."]}}